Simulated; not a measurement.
{"formula": "ScCo2RhC", "space_group": "P4/mmm", "property": "magnetic ground state among collinear orders", "method": {"name": "r²SCAN", "program": "dft", "known_error": "On metals of V to Ni other than oxides and halides in our tests, it told rightly whether a magnet has a net moment or is an antiferromagnet in 82 of 96, made strong magnets' net moments 14% too large on average, and gave moments to 13 of 22 that have no magnetic order. Its competing phases and elements may have used any of our builds. Put on one zero, their energies agreed within 0.13 meV per atom in nine of ten, but about one magnetic run in fifty ended in another state."}, "notes": ["The moments are spins alone, and a site's is that within a sphere whose radius is about 0.4 of its atom's shortest bond.", "r²SCAN puts the magnetic metals Cr, Fe and Co too low in energy beside many of their compounds, so one that has been made can seem unstable, most of all where that element is among its competing phases.", "Plain r²SCAN's moments in the antiferromagnetic metals that we tested were about right where the measured ones are large, but 1 to 2 μB too high where those are about 2 μB or less. Plain r²SCAN also gives moments, small or large, to many metals that have no magnetic order."], "caution": "Some of these results are doubtful; see the notes after them.", "structure": {"cell": {"a": 3.823, "c": 4.125}, "sites": [["Sc", "1a", 0, 0, 0], ["Co", "2e", 0, 0.5, 0.5], ["Rh", "1c", 0.5, 0.5, 0], ["C", "1d", 0.5, 0.5, 0.5]], "relaxed_in": "r²SCAN", "starting_structure": "a calculated one from the Alexandria database"}, "values": {"magnetic_order": "antiferromagnetic", "kind_of_order_is_decided_in_this_method": true, "net_moment_μB_per_formula_unit": 0.0, "site_moments_μB": {"Co": [1.26, -1.26]}, "list_of_orders": [{"order": "the ground state's order (spins opposed in all of the Co–Co pairs at 2.72 Å, none of the other Co–Co pairs at 3.85 Å and none of the Co–Co pairs at 4.09 Å)", "energy_meV_per_magnetic_atom": -32}, {"order": "spins opposed in half of the Co–Co pairs at 2.72 Å, all of the other Co–Co pairs at 3.85 Å and none of the Co–Co pairs at 4.09 Å", "energy_meV_per_magnetic_atom": -23}, {"order": "spins opposed in half of the Co–Co pairs at 2.72 Å, none of the other Co–Co pairs at 3.85 Å and all of the Co–Co pairs at 4.09 Å", "energy_meV_per_magnetic_atom": -17.1}, {"order": "parallel spins", "energy_meV_per_magnetic_atom": 0}]}, "ground_state": {"method": "r²SCAN", "program": "dft", "energy_above_hull_meV_per_atom": 150}, "notes_on_the_results": {"notes": ["By their coarse meshes of k-points, the list's energies can be several meV off.", "Spins are opposed in all of the Co–Co pairs at 2.70 Å and in none at 3.82 Å. The spins form alternating (100) layers, 1.9 Å apart.", "This is the lowest state found from 11 collinear starts. The list's distances and energies, per Co, are from rougher runs with fewer k-points, on the structure relaxed from parallel spins. With the two compared states relaxed and with the full k-points, this state lies 39 meV per Co below parallel spins. The list leaves out further states, from −15.5 up."]}}